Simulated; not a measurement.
{"formula": "Mg2Ir3PtSi4", "space_group": "P-4m2", "property": "relaxed structure and formation energy", "method": {"name": "r²SCAN", "program": "our DFT code", "known_error": "On alloys and other crystals with few anions or none in our tests, it missed measured formation enthalpies by 0.05 eV per atom and volumes by 1.5% on average. Its competing phases and elements may have used any of our builds. Put on one zero, their energies agreed within 0.13 meV per atom in nine of ten, but about one magnetic run in fifty ended in another state."}, "notes": ["A learned potential took the relaxation's first steps, and DFT finished it. No distortion of lower symmetry was looked for, except any that an order of spins or orbitals brings, so the crystal may be unstable against one.", "The values with spin–orbit coupling rest on a further run, with no atom moved. All the others leave it out. In our tests on six compounds, our DFT code and VASP differed by 0.01 eV per atom on average in the coupling's effect on the formation energy.", "The hull is built from a list of measured and predicted phases of these elements, in the same method. Most of those were relaxed by a learned potential and then loosely by DFT, which in a few left the potential's cell as it was.", "In our tests the cohesive energies of 22 transition metals missed by 0.4 eV per atom on average, and a compound carries its elements' errors in proportion.", "The states at the Fermi level are averaged over about 0.1 eV.", "A label such as Ir1 counts that element's sites, in the structure's order.", "The formation energy is relative to hcp Mg, fcc Ir, fcc Pt and diamond Si.", "Our list of phases has no other structure of this formula, so none was compared."], "structure": {"cell": {"a": 3.907, "c": 10.349}, "sites": [["Mg", "2g", 0, 0.5, 0.2537], ["Pt", "1a", 0, 0, 0], ["Ir", "1b", 0.5, 0.5, 0], ["Ir", "2g", 0, 0.5, 0.6367], ["Si", "1c", 0.5, 0.5, 0.5], ["Si", "1d", 0, 0, 0.5], ["Si", "2g", 0, 0.5, 0.8637]], "relaxed_in": "r²SCAN", "before_relaxation": {"source": "a guess, made by putting other elements into a known structure and scaling its cell", "space_group": "P-4m2", "cell": {"a": 3.87, "c": 10.514}, "sites": [["Mg", "2g", 0, 0.5, 0.2427], ["Pt", "1a", 0, 0, 0], ["Ir", "1b", 0.5, 0.5, 0], ["Ir", "2g", 0, 0.5, 0.6395], ["Si", "1c", 0.5, 0.5, 0.5], ["Si", "1d", 0, 0, 0.5], ["Si", "2g", 0, 0.5, 0.8686]]}}, "values": {"formation_energy_eV_per_atom": -0.703, "energy_above_hull_meV_per_atom": 67, "cohesive_energy_eV_per_atom": 5.62, "band_gap_eV": 0.0, "states_at_fermi_level_per_eV_per_atom": 0.34, "unenhanced_sommerfeld_coefficient_mJ_per_K2_per_mol_of_atoms": 0.81, "density_g_per_cm3": 9.8, "volume_Å3_per_atom": 15.8, "magnetic_order": "none", "formation_energy_with_spin_orbit_eV_per_atom": -0.689, "band_gap_with_spin_orbit_eV": 0.0, "states_at_fermi_level_with_spin_orbit_per_eV_per_atom": 0.34, "dimensions_of_bonding": 3, "is_polar": false, "nearest_neighbours_Å": {"Ir–Si": 2.35, "Pt–Si": 2.41, "Mg–Ir": 2.99}, "neighbours": {"Mg": "6 Ir (4 at 2.99 and 2 at 3.27 Å), 8 Si (4 at 3.02 and 4 at 3.21 Å) and 2 Pt at 3.27 Å", "Pt": "4 Si at 2.41 Å, 4 Ir at 2.76 Å and 4 Mg at 3.27 Å", "Ir1": "4 Si at 2.41 Å, 4 Pt at 2.76 Å and 4 Mg at 3.27 Å", "Ir2": "5 Si (1 at 2.35 and 4 at 2.41 Å) and 4 Mg at 2.99 Å", "Si1 and Si2": "4 Ir at 2.41 Å, 4 Si at 2.76 Å and 4 Mg at 3.21 Å [distorted cuboctahedron]", "Si3": "3 Ir (1 at 2.35 and 2 at 2.41 Å), 2 Pt at 2.41 Å and 4 Mg at 3.02 Å"}, "shortest_distances_of_other_pairs_Å": {"Mg–Mg": 3.91, "Pt–Pt": 3.91, "Ir–Ir": 3.91}, "lowest_mixture_of_other_formulas": [{"formula": "MgIrSi", "space_group": "Pnma", "share_of_atoms": 0.4, "formation_energy_eV_per_atom": -0.757, "structure_is_from": "OQMD"}, {"formula": "Ir3PtSi4", "space_group": "Pm", "share_of_atoms": 0.267, "formation_energy_eV_per_atom": -0.768, "structure_is_from": "our own calculations"}, {"formula": "Mg4Pt4Si3", "space_group": "C2/c", "share_of_atoms": 0.183, "formation_energy_eV_per_atom": -0.844, "structure_is_by_analogy": true}, {"formula": "Ir4Si5", "space_group": "P2_1/m", "share_of_atoms": 0.15, "formation_energy_eV_per_atom": -0.716, "structure_is_from": "the Materials Project"}], "energy_above_that_mixture_meV_per_atom": 67}, "notes_on_the_results": {"notes": ["No lower state came from starting with parallel or opposed spins."]}, "run_times": {"relaxation_and_ground_state": ["The learned potential PET-MAD, first guess at the structure, which DFT may not use (10 atoms): 18 s on 4 vCPUs (AMD EPYC).", "Our DFT code, r²SCAN single point, 11 runs: from 11 s (10 atoms, 196 k-points, light settings) to 41 s (20 atoms, 98 k-points, spin-polarised, light settings) on 4 vCPUs (AMD EPYC), summing to 3.9 min.", "Our DFT code, r²SCAN single point (20 atoms, 100 k-points, spin-polarised, light settings): 20 s on 16 vCPUs (AMD EPYC).", "Our DFT code, r²SCAN relaxation (10 atoms, 256 k-points, 7 steps): 13 s on 16 vCPUs (AMD EPYC).", "Our DFT code, r²SCAN single point with band energies (10 atoms, 294 k-points, bands at 149 k-points): 12 s on 16 vCPUs (AMD EPYC).", "Our DFT code, r²SCAN single point with density of states (10 atoms, 128 k-points, 1,024-point k-mesh for the density of states): 25 s on 4 vCPUs (AMD EPYC).", "Our DFT code, r²SCAN+SOC single point with density of states (10 atoms, 128 k-points, 1,024-point k-mesh for the density of states): 23 s on 16 vCPUs (AMD EPYC).", "Together these used 37 vCPU-minutes."]}}